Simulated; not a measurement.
{"formula": "MgNiCu2", "space_group": "I4/mmm", "property": "Bader charges", "method": {"name": "r²SCAN, with Bader's analysis of the density", "program": "our DFT code", "known_error": "In our tests on over 100 crystals, our DFT code's and VASP's mean charges of an element differed by 0.01 e in the median, and by about 0.3 e at most, in perchlorates, where our DFT code's match a calculation with all the electrons."}, "notes": ["A Bader charge is not an oxidation state: in a salt it's usually smaller, and in an alloy it also counts how the atoms share the space.", "Our own script averages the atoms' charges, and gives any maximum of the density on a bond between two like atoms of a non-metal or metalloid to those atoms.", "Electrons between the atoms, as in an electride, count as an atom's unless the density has a maximum there."], "values": {"mean_charges_e": {"Mg": 1.59, "Ni": -0.61, "Cu": -0.49}, "mean_basin_volumes_Å3": {"Mg": 5.0, "Ni": 15.2, "Cu": 14.8}}, "structure": {"cell": {"a": 3.682, "c": 7.361}, "sites": [["Mg", "2a", 0, 0, 0], ["Ni", "2b", 0, 0, 0.5], ["Cu", "4d", 0, 0.5, 0.25]], "relaxed_in": "r²SCAN", "starting_structure": "a calculated one from the Alexandria database"}, "ground_state": {"method": "r²SCAN", "program": "our DFT code", "energy_above_hull_meV_per_atom": 99, "magnetic_order": "none"}, "notes_on_the_results": {"notes": ["The remaining notes are on the crystal's structure and ground state.", "Another structure of this formula, one built by analogy in space group P4/mmm, lies 46 meV per atom below the crystal."]}, "run_times": {"this_property": ["Our DFT code, r²SCAN single point with Bader charges (4 atoms, 4,500 k-points): 24 s on 4 vCPUs (Intel Xeon)."]}}